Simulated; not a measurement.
{"formula": "Na4CmO4", "space_group": "C2/m", "property": "Bader charges", "method": {"name": "r²SCAN, with Bader's analysis of the density", "program": "our DFT code", "known_error": "In our tests on over 100 crystals, our DFT code's and VASP's mean charges of an element differed by 0.01 e in the median, and by about 0.3 e at most, in perchlorates, where our DFT code's match a calculation with all the electrons."}, "notes": ["Sites are numbered by element in the order of the structure's list, and are given only where an element's atoms differ by 0.05 e or more.", "A Bader charge is not an oxidation state: in a salt it's usually smaller, and in an alloy it also counts how the atoms share the space.", "Our own script averages the atoms' charges, and gives any maximum of the density on a bond between two like atoms of a non-metal or metalloid to those atoms.", "The values leave out spin–orbit coupling.", "The remaining notes are on the crystal's structure and ground state.", "Nearly all the compounds of Cm from which the hull is built are copies of like elements' compounds, so a missing competing phase is likelier than usual.", "A partly filled 5f shell has several states in r²SCAN, and a calculation can end in one that is up to 0.1 eV per atom above the lowest, with another gap and another ranking of the magnetic orders.", "The ground state's moments on curium are the spins alone, without the orbital moments that spin–orbit coupling brings. The real moments on curium, and their order, may be quite different, or they may vanish.", "r²SCAN puts the filled 5f levels of curium too high and the empty ones too low, so the real gap may be much wider than r²SCAN's, as it was by 1.5 to 2 eV in our tests of three dioxides.", "r²SCAN can choose the wrong magnetic order, or give one to a crystal that really has none."], "structure": {"cell": {"a": 11.438, "b": 3.483, "c": 7.981, "beta": 121.9}, "sites": [["Na", "4i", 0.2059, 0, 0.8256], ["Na", "4i", 0.3698, 0, 0.5969], ["Cm", "2a", 0, 0, 0], ["O", "4i", 0.1918, 0, 0.2738], ["O", "4i", 0.4232, 0, 0.1182]], "relaxed_in": "r²SCAN", "starting_structure": "a guess, made by putting other elements into another crystal's structure, with its cell estimated from like compounds, by learned potentials and a fit to DFT's volumes"}, "values": {"mean_charges_e": {"Na": 0.85, "Cm": 2.17, "O": -1.39}, "charges_of_unlike_sites_e": {"O1": -1.33, "O2": -1.45}, "mean_basin_volumes_Å3": {"Na": 9.4, "Cm": 16.1, "O": 19.2}}, "ground_state": {"method": "r²SCAN", "program": "our DFT code", "energy_above_hull_meV_per_atom": 22, "magnetic_order": "antiferromagnetic"}, "notes_on_the_results": {"notes": ["The basins leave out 3% of the cell, where the density is under 0.001 electrons per bohr³."]}, "run_times": {"this_property": ["Our DFT code, r²SCAN single point with Bader charges (18 atoms, 144 k-points, spin-polarised): 32 s on 16 vCPUs (Intel Xeon)."]}}